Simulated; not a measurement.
{"formula": "YRh2Sn", "space_group": "Fm-3m", "property": "orbital make-up of the electronic states", "method": {"name": "r²SCAN, with Löwdin's projections of the states", "program": "our DFT code", "known_error": "In our tests on 61 crystals, our DFT code and VASP agreed within 0.05 eV on a centre and 1 point on a share nine times in ten, but another choice of orbitals often changes a share by 10 to 60% of itself, and typically moves a centre by 0.1 eV, or by 0.3 for an early metal's d and 0.7 for a metal's p."}, "notes": ["Our DFT code projects the states on free atoms' orbitals, made orthogonal by Löwdin's method, and our own script averages over energy, so counts and shares are approximate.", "A shell's centre is the mean energy of the middle 80% of its filled states, over all its element's atoms, and its marks are the means around their 10% and 90% points. Its count includes its share of the bonds, so a formally empty shell has one too.", "Energies are from the Fermi level, and states are counted down to −12 eV, or −17 for Y 4d, Sn 5s and Sn 5p. A shell may have gaps between its marks, so its centre is a mean and needn't be a level. Weight in a distant band can pull a mark far out, and the centre too.", "Densities of states are of both spins, and are converged to about 5%, except beside narrow peaks and in dips. Those at the Fermi level are averaged over about 0.1 eV, so beside a steep edge they take in its tail.", "The rest of the states lies in shells that aren't named, such as most elements' outer s, or in no orbital, as between the atoms. Most metals' empty p shells aren't projected on, so their neighbours' counts and shares take in part of that weight.", "The d shell of Y is wide enough to take in part of the neighbours' states, so its weight in the filled states and at the Fermi level can be too high.", "These states are calculated without spin–orbit coupling, which would split Sn 5p.", "The remaining notes are on the crystal's structure and ground state.", "The magnetic orders were compared without spin–orbit coupling, which is strong on Rh, and can change which is lowest."], "caution": "The crystal's structure or ground state is in some doubt; see the notes after the results.", "values": {"filled_shells": {"Y 4d": {"electrons_per_atom": 2.1, "centre_eV": -3.13, "lower_mark_eV": -6.6, "upper_mark_eV": -0.9}, "Rh 4d": {"electrons_per_atom": 8.4, "centre_eV": -2.67, "lower_mark_eV": -4.3, "upper_mark_eV": -1.5}, "Sn 5s": {"electrons_per_atom": 1.3, "centre_eV": -8.51, "lower_mark_eV": -9.2, "upper_mark_eV": -4.2}, "Sn 5p": {"electrons_per_atom": 2.7, "centre_eV": -3.77, "lower_mark_eV": -5.2, "upper_mark_eV": -0.9}}, "states_at_the_fermi_level_per_eV_per_atom": 0.49, "mean_states_per_eV_per_atom_in_ranges_from_the_fermi_level": {"−1.5 to 0 eV": 0.43, "−0.3 to 0 eV": 0.46, "0 to 0.3 eV": 0.78, "0 to 1.5 eV": 0.53}, "shares_at_the_fermi_level_percent": {"Rh 4d": 57, "Sn 5p": 19, "Y 4d": 15, "Sn 5s": 1, "the rest": 8}, "states_at_the_fermi_level_per_eV_per_atom_of_its_element": {"Y 4d": 0.3, "Rh 4d": 0.56, "Sn 5s": 0.026, "Sn 5p": 0.37}}, "structure": {"cell": {"a": 6.613}, "sites": [["Y", "4a", 0, 0, 0], ["Rh", "8c", 0.25, 0.25, 0.25], ["Sn", "4b", 0.5, 0.5, 0.5]], "relaxed_in": "r²SCAN", "starting_structure": "a calculated one from the Materials Project"}, "ground_state": {"method": "r²SCAN", "program": "our DFT code", "energy_above_hull_meV_per_atom": 4, "magnetic_order": "ferromagnetic"}, "notes_on_the_results": {"notes": ["Within 1.5 eV of the Fermi level the density of states, per eV and atom and averaged over about 0.1 eV, is highest (1.04) at the lower end of that range. Within 1.5 eV of the Fermi level it is lowest (0.12) at −0.70 eV.", "The remaining notes are on the crystal's structure and ground state.", "DFT often gives a metal weak moments that the real one lacks, so this one's may not be real."]}, "run_times": {"this_property": ["Our DFT code, r²SCAN single point with density of states, 2 runs (4 atoms, 17×17×17 k-mesh for the density of states, spin-polarised): 25 s (9×9×9 k-mesh) and 40 s (14×14×14 k-mesh) on 4 vCPUs (AMD EPYC)."]}}